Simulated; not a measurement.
{"material": "amorphous Hf₅₇Si₂₄Zr₁₃Al₆ oxide", "family": "amorphous high-κ oxides", "design": {"base": "Hf", "second": "Si", "second_percent": 24, "third": "Zr", "third_percent": 13, "fourth": "Al", "fourth_percent": 6, "nitrogen": 0}, "nominal_atomic_percent": {"Al": 2.02, "Hf": 19.19, "O": 66.33, "Si": 8.08, "Zr": 4.38}, "method": "One cell of this glass, which learned potentials quenched from the melt and DFT then relaxed. One cell's values scatter about the glass's. Springs kept the hot anions from pairing. So fast a quench leaves more disorder than a real glass has, and the composition may really crystallise or unmix. VASP then calculated the cells in r²SCAN+rVV10 at one k-point, without spin. A cell counts as relaxed if no force is over 0.15 eV/Å. A learned potential proposes how the ions follow a strain or a field, and directions in which it slides are pinned. That can leave one cell's modulus a fifth too high. The moduli are Voigt's averages, an upper bound. Neighbours are counted within 1.32 times the cation's usual distance to its three nearest anions, and their means are over the cations. The mean bond length averages each kind of bond's median. The formation energy is from the elements' crystals and molecules, whose runs had their own cutoff and k-meshes, with no correction. The electrons' responses are plain r²SCAN's. The spectrum is of independent electrons on a finer mesh, with the empty bands raised by HSE06's shift. Tauc's line is fitted where α is 30,000 to 200,000 per cm, and no gap is given where it ends well below the cells' lowest transitions. The index is at 633 nm, from ε∞ in a finite field, with that spectrum's dispersion.", "check_against_measurements": {"summary": "Against measurements on dense films and bulk glasses of oxides and oxynitrides, this method's mean error, and its root-mean-square error in a change, were: density 1% low and 5% (45 cases); Young's modulus 18% low and 21% (29 cases); index 1% high and 3% (34 cases); dielectric constant κ 3% low and 37% (76 cases); Tauc gap 13% low and 23% (31 cases, and 1 with no value). Over amorphous materials of all sorts, they were 1% high and 2% for 50 bond lengths, and 1% high and 13% for 53 coordination numbers. No formation energy or thermal conductivity was compared.", "properties": {"density": {"bar": "met", "least_change_taken_as_resolved": "12%"}, "Young's modulus": {"bar": "missed, with an error in a change of 21% (23% among films), against a bar of 11% and 64% for predicting no change", "least_change_taken_as_resolved": "26%"}, "refractive index": {"bar": "missed, with an error in a change of 4.1% among films, against a bar of 3.5% and 19% for predicting no change", "least_change_taken_as_resolved": "7%"}, "dielectric constant κ": {"bar": "missed, with an error in a change of 37% (45% among films), against a bar of 15% and 90% for predicting no change", "least_change_taken_as_resolved": "57%"}, "Tauc gap": {"bar": "missed, with an error in a change of 23%, against a bar of 9% and 39% for predicting no change", "least_change_taken_as_resolved": "26%"}, "mean bond length": {"bar": "missed, with an error in a change of 2.7% among films, against a bar of 2% and 22% for predicting no change", "least_change_taken_as_resolved": "4%"}, "mean coordination number": {"bar": "missed, with an error in a change of 13% (15% among films), against a bar of 10% and 69% for predicting no change", "least_change_taken_as_resolved": "17%"}}}, "atoms_in_the_cell": {"Al": 2, "Hf": 19, "O": 65, "Si": 8, "Zr": 4}, "density_g_per_cm3": 6.216, "youngs_modulus_gpa": 91.531, "mean_coordination": 5.303, "mean_bond_length_angstrom": 1.986, "formation_energy_ev_per_atom": -3.449, "static_dielectric_constant": 10.309, "refractive_index": 1.854, "tauc_gap_ev": 5.656, "bulk_modulus_gpa": 74.202, "shear_modulus_gpa": 35.356, "electronic_dielectric_constant": 3.354, "hse06_gap_between_levels_at_gamma_ev": 5.573, "failures": [], "structure_from_the_learned_potential": {"cubic_cell_side_angstrom": 11.073, "positions_angstrom": {"Al": [[4.011, 10.999, 6.267], [6.807, 5.735, 6.954]], "Hf": [[6.316, 10.227, 9.065], [3.586, 1.801, 8.909], [1.06, 10.607, 7.636], [7.13, 8.201, 0.897], [2.792, 2.282, 4.233], [3.331, 8.337, 8.564], [5.239, 10.295, 3.782], [10.74, 0.998, 4.713], [0.012, 4.123, 2.277], [2.964, 5.873, 6.424], [4.674, 4.805, 9.151], [3.189, 3.776, 1.351], [5.305, 3.105, 6.327], [6.094, 6.713, 4.047], [1.181, 3.312, 7.264], [1.562, 5.285, 9.76], [8.208, 2.318, 7.322], [4.13, 0.658, 0.811], [2.906, 7.544, 3.724]], "O": [[4.881, 3.019, 4.293], [6.901, 9.732, 10.8], [1.054, 2.321, 5.481], [4.602, 0.282, 9.835], [1.936, 3.682, 3.01], [0.186, 10.0, 1.748], [4.153, 6.148, 4.651], [10.567, 8.116, 3.759], [8.781, 2.515, 9.266], [8.947, 9.351, 5.567], [4.985, 4.275, 1.971], [2.456, 10.849, 1.055], [1.332, 4.59, 0.636], [7.213, 4.044, 6.831], [5.189, 8.701, 8.595], [6.962, 2.474, 2.53], [8.859, 9.259, 1.443], [10.099, 3.439, 7.379], [4.131, 1.51, 6.95], [7.856, 6.563, 8.14], [7.187, 0.705, 8.08], [6.495, 5.206, 9.774], [10.599, 8.812, 7.988], [2.98, 6.692, 1.959], [7.165, 10.404, 4.078], [9.472, 0.613, 0.63], [7.418, 7.846, 2.952], [1.324, 0.778, 3.329], [1.228, 5.281, 7.382], [3.211, 6.24, 8.601], [5.499, 10.183, 6.019], [3.061, 3.704, 5.987], [5.413, 7.167, 1.065], [3.341, 7.933, 10.622], [1.574, 1.394, 8.235], [0.367, 3.667, 9.412], [7.043, 6.962, 5.739], [0.466, 6.969, 9.814], [10.335, 9.423, 10.437], [10.031, 6.662, 5.861], [9.625, 3.462, 1.133], [2.985, 10.262, 7.451], [3.719, 0.391, 4.594], [3.021, 7.819, 6.597], [6.686, 4.843, 3.802], [9.485, 0.174, 3.358], [2.786, 3.741, 8.788], [10.512, 5.575, 3.395], [4.81, 8.386, 3.748], [9.277, 5.05, 9.597], [3.675, 5.363, 10.94], [2.29, 9.36, 3.233], [9.247, 1.03, 6.168], [1.561, 9.322, 9.237], [8.133, 7.022, 10.796], [5.363, 10.647, 1.867], [1.454, 6.543, 4.777], [0.57, 10.634, 5.808], [5.223, 3.002, 8.524], [3.618, 2.479, 10.891], [7.653, 9.353, 7.722], [5.056, 5.308, 7.133], [3.629, 1.955, 2.289], [10.247, 2.632, 3.441], [6.695, 1.749, 5.895]], "Si": [[0.169, 8.506, 9.484], [7.932, 5.922, 9.667], [10.004, 10.186, 0.748], [5.925, 3.591, 3.102], [3.887, 6.902, 0.615], [10.887, 6.71, 4.494], [9.87, 3.657, 9.04], [1.574, 10.529, 2.383]], "Zr": [[8.95, 9.252, 3.516], [7.471, 10.752, 6.151], [8.87, 1.909, 2.071], [8.998, 7.975, 6.976]]}}, "structure_relaxed_by_dft": {"cubic_cell_side_angstrom": 11.067, "positions_angstrom": {"Al": [[3.99, 11.006, 6.263], [6.805, 5.733, 6.968]], "Hf": [[6.318, 10.225, 9.067], [3.587, 1.792, 8.896], [1.043, 10.609, 7.636], [7.127, 8.198, 0.904], [2.783, 2.276, 4.225], [3.319, 8.34, 8.559], [5.226, 10.288, 3.787], [10.738, 0.996, 4.699], [0.02, 4.125, 2.261], [2.968, 5.875, 6.432], [4.673, 4.783, 9.156], [3.191, 3.781, 1.348], [5.296, 3.119, 6.328], [6.093, 6.711, 4.072], [1.191, 3.306, 7.253], [1.574, 5.288, 9.734], [8.207, 2.322, 7.313], [4.149, 0.678, 0.805], [2.91, 7.546, 3.74]], "O": [[4.86, 3.018, 4.293], [6.923, 9.736, 10.799], [1.056, 2.314, 5.47], [4.621, 0.286, 9.828], [1.928, 3.671, 3.004], [0.196, 9.994, 1.73], [4.159, 6.147, 4.666], [10.566, 8.113, 3.759], [8.793, 2.487, 9.264], [8.94, 9.346, 5.568], [4.986, 4.298, 1.981], [2.47, 10.861, 1.037], [1.337, 4.575, 0.629], [7.214, 4.048, 6.836], [5.182, 8.692, 8.615], [6.951, 2.48, 2.537], [8.854, 9.249, 1.448], [10.106, 3.421, 7.376], [4.093, 1.533, 6.921], [7.846, 6.556, 8.156], [7.191, 0.699, 8.067], [6.494, 5.183, 9.784], [10.583, 8.814, 7.977], [2.989, 6.679, 1.976], [7.156, 10.396, 4.074], [9.467, 0.61, 0.61], [7.409, 7.828, 2.955], [1.328, 0.772, 3.315], [1.236, 5.282, 7.415], [3.231, 6.239, 8.59], [5.479, 10.189, 6.012], [3.046, 3.728, 5.992], [5.398, 7.193, 1.016], [3.277, 7.917, 10.613], [1.564, 1.404, 8.217], [0.386, 3.659, 9.406], [7.037, 6.969, 5.761], [0.462, 6.96, 9.794], [10.313, 9.405, 10.428], [10.021, 6.652, 5.864], [9.615, 3.462, 1.121], [2.984, 10.279, 7.473], [3.7, 0.384, 4.583], [3.022, 7.836, 6.582], [6.674, 4.831, 3.854], [9.483, 0.162, 3.344], [2.801, 3.736, 8.781], [10.518, 5.566, 3.401], [4.813, 8.373, 3.738], [9.274, 5.028, 9.591], [3.672, 5.364, 10.933], [2.306, 9.355, 3.215], [9.234, 1.033, 6.137], [1.549, 9.324, 9.227], [8.133, 7.005, 10.814], [5.359, 10.651, 1.871], [1.455, 6.543, 4.794], [0.577, 10.628, 5.802], [5.225, 2.981, 8.505], [3.655, 2.5, 10.871], [7.627, 9.34, 7.709], [5.06, 5.297, 7.14], [3.632, 1.964, 2.281], [10.27, 2.615, 3.414], [6.685, 1.755, 5.901]], "Si": [[0.159, 8.499, 9.472], [7.932, 5.905, 9.68], [9.995, 10.175, 0.745], [5.913, 3.594, 3.115], [3.863, 6.9, 0.611], [10.885, 6.706, 4.498], [9.88, 3.636, 9.046], [1.585, 10.524, 2.363]], "Zr": [[8.935, 9.242, 3.518], [7.46, 10.748, 6.145], [8.866, 1.907, 2.057], [8.978, 7.966, 6.975]]}}, "run_times": ["melt and quench on the learned potential PET-MAD-S 1.6 (with VASP's single points, to correct its pressure), 6 runs (98 to 101 atoms): 5,400 to 6,821 s each on 4 vCPUs (AMD EPYC).", "r²SCAN+rVV10 relaxation in VASP, 6 runs (98 to 101 atoms): 263 to 671 s each on 16 vCPUs (AMD EPYC, Intel Xeon).", "r²SCAN response to a field in VASP, 4 runs (98 to 101 atoms): 1,091 to 2,741 s each on 16 vCPUs (AMD EPYC, Intel Xeon).", "r²SCAN+rVV10 force constants in VASP, 4 runs (98 to 101 atoms): 597 to 718 s each on 16 vCPUs (AMD EPYC).", "r²SCAN+rVV10 elastic constants in VASP, 5 runs (98 to 101 atoms): 956 to 1,855 s each on 16 vCPUs (AMD EPYC).", "HSE06 levels in VASP, 4 runs (98 to 101 atoms): 223 to 368 s each on 16 vCPUs (AMD EPYC).", "r²SCAN optical spectrum in VASP, 4 runs (98 to 101 atoms): 512 to 1,200 s each on 16 vCPUs (AMD EPYC, Intel Xeon).", "r²SCAN+rVV10 elastic constants in VASP, with no result: 903 s on 16 vCPUs (Intel Xeon)."]}